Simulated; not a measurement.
{"formula": "CdS", "space_group": "P6_3mc", "property": "relaxed structure and ground state", "method": {"name": "PBEsol", "program": "dft", "in_general": "The crystal is relaxed with density functional theory in a plane-wave PAW code, using PBEsol, a GGA functional, with spin. DFT starts from a learned potential's guess (PET-MAD or PET-OMat) where that lies near the starting structure, and from the starting structure too where the guess goes far. A few collinear magnetic orders are tried wherever a moment survives, and the relaxation keeps the starting symmetry unless such an order lowers it. All this is at 0 K, for perfectly ordered crystals, without zero-point energy, spin–orbit coupling, a Hubbard U or long-range dispersion forces."}, "values": {"volume_Å3_per_atom": 24.71, "density_g_per_cm3": 4.85, "formation_energy_eV_per_atom": -0.637, "band_gap_eV": 1.1, "least_direct_gap_eV": 1.1, "magnetic_order": "none"}, "structure": {"cell": {"a": 4.126, "c": 6.704}, "sites": [["Cd", "2b", "1/3", "2/3", 0], ["S", "2b", "1/3", "2/3", 0.3771]], "relaxed_in": "PBEsol", "starting_structure": "a measured one from the Crystallography Open Database", "before_relaxation": {"space_group": "P6_3mc", "cell": {"a": 4.15, "c": 6.737}, "sites": [["Cd", "2b", "1/3", "2/3", 0], ["S", "2b", "1/3", "2/3", 0.375]]}}, "measured": ["Measured at an unlisted temperature: a = 4.150 Å and c = 6.737 Å (Ulrich and Zachariasen, Zeitschrift für Kristallographie, 1925; COD 1011054). Cells that old were often given in kX units, and so may be 0.2% too short. The relaxed volume is 1.6% smaller. In the measured cell, the relaxed fractional coordinates put every atom within 0.01 Å of its measured place."], "notes_on_the_results": {"notes": ["Relaxed CdS: space group P6_3mc, 4 atoms in the primitive cell, 24.71 Å³ per atom, 4.85 g/cm³", "Neighbours: Cd has 4 S (3 at 2.52 and 1 at 2.53 Å) [CdS₄ tetrahedron]. S has 4 Cd (3 at 2.52 and 1 at 2.53 Å).", "Formation energy: −0.637 eV per atom, from hcp Cd (space group P6_3/mmc) and orthorhombic S₈ (space group Fddd).", "Magnetism: no moments survive from a start with parallel spins.", "Band gap (PBEsol): 1.10 eV, direct, at Γ."]}, "run_times": {"this_calculation": ["PBEsol single point, 2 runs (4 atoms): 4 s (486 k-points) and 5 s (144 k-points, spin-polarised) on 4 vCPUs (Intel Xeon).", "PBEsol relaxation (4 atoms, 144 k-points, 4 steps): 9 s on 4 vCPUs (Intel Xeon).", "PBEsol single point with band energies, 2 runs (4 atoms, 144 k-points): 2 s (bands at 3 k-points) and 3 s (bands at 64 k-points) on 4 vCPUs (Intel Xeon).", "Together these used 92 vCPU-seconds."]}}